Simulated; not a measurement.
{"formula": "RhAu2Sn4", "space_group": "C2/m", "property": "Mössbauer parameters", "of": {"nucleus": "119Sn"}, "method": {"name": "r²SCAN", "program": "dft", "known_error": "In our tests its isomer shifts missed 27 measured ones by 0.12 mm/s on average, and its splittings were typically a quarter off, and too large for tin(II)."}, "notes": ["The parameters are for atoms at rest. Velocities are for the γ ray of 23.87 keV. The splitting has the sign of eQVzz, for the excited level's tabulated quadrupole moment Q of −132 mb (Stone, IAEA, INDC(NDS)-0833, 2021). A site's number counts its element's sites in the structure's order.", "The isomer shift is against CaSnO₃ or SnO₂, from the density at the nucleus by a straight line that is fitted to the measured shifts of 27 sites. How well it ranks similar crystals hasn't been tested.", "Spin–orbit coupling is left out, which can move the gradients at and beside Au and Sn. In our tests it moved some heavy elements' by next to nothing, and Bi's in Bi₂Se₃ by over half.", "Where the asymmetry is near 1, the signs and Vzz's axis say little."], "structure": {"cell": {"a": 13.028, "b": 4.096, "c": 6.825, "beta": 119.93}, "sites": [["Rh", "2a", 0, 0, 0], ["Au", "4i", 0.257, 0, 0.2707], ["Sn", "4i", 0.1015, 0, 0.4513], ["Sn", "4i", 0.3811, 0, 0.0408]], "relaxed_in": "r²SCAN", "starting_structure": "a calculated one from the Alexandria database"}, "values": {"sites": {"Sn1": {"isomer_shift_mm_per_s": 2.14, "quadrupole_splitting_mm_per_s": 1.22, "Vzz_1e21_V_per_m2": 12.8, "asymmetry": 0.98}, "Sn2": {"isomer_shift_mm_per_s": 2.2, "quadrupole_splitting_mm_per_s": -1.62, "Vzz_1e21_V_per_m2": 19.2, "asymmetry": 0.33, "Vzz_axis": "at 89° to its shortest bond (to Rh)"}}, "mean_isomer_shift_mm_per_s": 2.17}, "ground_state": {"method": "r²SCAN", "program": "dft", "energy_above_hull_meV_per_atom": 13, "magnetic_order": "none"}, "notes_on_the_results": {"notes": ["At Sn1 the asymmetry is so near 1 that the quadrupole splitting and Vzz have no sign.", "By Löwdin's projections, Sn1's valence shell holds 1.58 s and 2.64 p electrons, of which the p orbital along the axis of Vzz holds 0.95 electrons, and the two across it 0.85 each on average; Sn2's valence shell holds 1.59 s and 2.49 p electrons, of which the p orbital along the axis of Vzz holds 0.72 electrons, and the two across it 0.88 each on average. These counts move charge from anions to cations, so they compare only between sites with like neighbours, and to about 0.03 electron. In our tests an imbalance of under 0.2 electron followed the gradient poorly. In a few test crystals an s electron was worth about +3.6 mm/s of shift, and a p electron −0.4."]}, "run_times": {"this_property": ["r²SCAN single point with electric field gradients, 2 runs (7 atoms): 18 s (1,296 k-points) and 39 s (2,560 k-points) on 16 vCPUs (AMD EPYC).", "r²SCAN single point (7 atoms, 640 k-points): 16 s on 16 vCPUs (AMD EPYC).", "Together these used 19 vCPU-minutes."]}}